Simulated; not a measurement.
{"film": "amorphous Ga–Zn oxide (Ga:Zn = 2:1)", "defect": "one added H", "method": "Plane-wave PAW DFT in VASP 6.6.1, with the potentials In_d, Ga_d_GW, Zn, O and H, at 450 eV, in a periodic amorphous cell of about 72 metal atoms, made self-consistent at the one k-point (¼, ¼, ¼). Each run begins with a rough one in PBEsol, which in a charged cell gives a BRMIX warning, as it starts from neutral atoms. Every run is a single point at a structure that r²SCAN relaxed in our DFT code, in a cell that a learned potential had quenched. A defect's structure is a minimum from a search about one site. It needn't be the lowest there, nor its charge the stable one. The cell has one defect for about 100 O, and a uniform background cancels any charge. Its O are matched to the perfect film's by the least movement, which also names any vacant site, and a distance from the defect is from the nearest of that site and its H. r²SCAN and LAK are meta-GGAs, and HSE06 is a screened hybrid. A quadrupole coupling, as NMR sees it, is C_Q = eQV_zz/h, where V_zz is the largest principal value in size of the electric field gradient at the nucleus, with the atoms at rest and no spin. η is that tensor's asymmetry, from 0 to 1, and near 1 the sign of C_Q means little. Q is 2.85783 for ²H, −25.58 for ¹⁷O, 772 for ¹¹⁵In, 107 for ⁷¹Ga and 122 for ⁶⁷Zn, in mb (Pyykkö, Mol. Phys. 116, 1328, 2018), the last good to 8%. The cores are frozen, so their polarisation is left out. The atoms described are any H, any hydroxyl's O, the nearest metal to any H on metal and, where electrons are trapped, the nearby metal or pair of metals whose spheres gain most s electrons in r²SCAN. Beside an H, those must also match the metals that hold the electrons in our DFT code. If that leaves no O or no metal, the most changed one is added, which is that within 4 Å whose 1s level the defect moves most, up or down. In, Ga and Zn count as bonded to O within 2.65, 2.35 and 2.5 Å, and to H within 2.45, 2.2 and 2.25, and H to O within 1.3.", "film's_making": "The film is modelled by 8 cubic, periodic and stoichiometric cells of 168 atoms, with no surface and no hydrogen of their own. A learned potential cooled each from a melt, at 10 K/ps from 1,900 to 700 K, at no pressure. r²SCAN relaxed the cells to zero pressure, though a cube keeps a shear stress of about 1 GPa, and aged them: it put a vacancy (neutral, and +2) or a proton at each O, or a hydride beside each metal atom, relaxed, undid that and relaxed again, and kept any form that was over 0.04 eV lower with no O–O or metal–metal bond. A wider search can still find lower ones. A sputtered or ALD film isn't made so, and its structure may differ.", "known_errors": "Against PySCF's r²SCAN with all electrons in 11 small molecules, the gradients at In, Ga and Zn were on average 10 to 12% too small with the usual potentials, and 2 to 4% with semicore ones, which free the next s and p shells. With either they were about 4% too small at O, and 3% too large at H. In four cells of amorphous InGaZnO₄, semicore potentials raised In's by 10%, Ga's by 9% and Zn's by 4%. No value here is corrected for that. In five defects' cells with the usual potentials, a cutoff of 600 eV or four k-points moved an element's in r²SCAN by under 1% on average. No larger cell was tried, and no second code has repeated a film.", "lab_check": "Against seven measured couplings of Zn, Ga and O in crystalline oxides and hydroxides, r²SCAN's median miss was 20%, which misses our bar of 15%, LAK's 20% and HSE06's 18%. r²SCAN's were 20 to 26% too small at three Ga, 43% at the one Zn, and up to 17% too large at three O. With semicore potentials, which we tried afterwards, its median miss was 18%. We found none at In or H, or in a film.", "series": "Quadrupole couplings: added H atoms in amorphous Ga–Zn oxide (Ga:Zn = 2:1)", "cell": {"name": "cell 6, site 94", "atoms_with_no_defect": "Ga48 Zn24 O96", "side_Å": 12.84, "film's_density_g/cm³": 5.08}, "charge": "−1", "hydrogen_is": "H on metal", "atoms_within_4_Å_of_the_defect_or_described_below,_by_their_numbers_in_this_cell,_xyz_in_Å": "H 168: 0.00 0.00 0.00; Ga 32: -0.24 0.69 1.42; O 94: -0.44 -1.42 -1.88; O 118: -1.25 2.14 0.51; Ga 45: 2.47 0.42 0.45; O 106: -0.28 -0.96 2.40; O 128: 2.17 -1.43 0.36; Zn 62: 0.84 -2.38 -0.73; O 83: 1.51 1.39 1.66; Ga 46: -2.23 -1.23 -1.47; O 155: -2.99 -0.34 0.01; Ga 23: -2.74 1.49 -0.33; Ga 21: 0.68 -0.60 -3.10; O 146: -2.21 1.18 -2.04; O 84: 2.91 1.09 -1.18; O 163: -0.54 -3.26 0.45; O 143: 0.58 1.25 -3.21; Ga 42: -0.10 -2.79 2.15; O 158: -0.96 1.38 3.13; Ga 30: -0.46 3.70 -0.08", "about_this_form": ["This form came from a search for H on metal, which usually isn't the lowest at this charge: in r²SCAN a hydroxyl beside a metal–metal bond is often lower."], "nuclei": [{"nucleus": "²H of atom 168", "is": "an H on metal", "neighbours_(and_how_many_O_each_metal_has)": "Ga at 1.59 Å (4 O); nearest O at 2.40 and 2.53 Å", "C_Q_MHz": {"r²SCAN": 0.064, "LAK": 0.067, "HSE06": 0.065}, "η": {"r²SCAN": 0.08, "LAK": 0.08, "HSE06": 0.08}}, {"nucleus": "¹⁷O of atom 118", "is": "the most changed O within 4 Å", "neighbours_(and_how_many_O_each_metal_has)": "Ga at 1.83 Å (4 O), Ga at 1.85 Å (5 O), Ga at 1.98 Å (4 O)", "from_the_defect_Å": 2.53, "in_the_perfect_film": "Ga at 1.86 Å (4 O), Ga at 1.87 Å (4 O), Ga at 1.90 Å (5 O)", "moved_from_there_Å": 0.3, "in_the_perfect_film_in_r²SCAN": {"C_Q_MHz": 6.27, "η": 0.32}, "C_Q_MHz": {"r²SCAN": 6.09, "LAK": 5.73, "HSE06": 6.28}, "η": {"r²SCAN": 0.52, "LAK": 0.55, "HSE06": 0.52}}, {"nucleus": "⁷¹Ga of atom 32", "is": "the nearest metal to an H on metal", "neighbours": "O at 1.90, 1.91, 1.98 and 1.98 Å; H at 1.59 Å; nearest metal Ga at 2.89 Å", "from_the_defect_Å": 1.59, "in_the_perfect_film": "O at 1.81, 1.84, 1.86 and 1.86 Å; nearest metal Zn at 2.83 Å", "moved_from_there_Å": 0.32, "in_the_perfect_film_in_r²SCAN": {"C_Q_MHz": 18.6, "η": 0.46}, "C_Q_MHz": {"r²SCAN": -21.8, "LAK": -21.8, "HSE06": -22.6}, "η": {"r²SCAN": 0.61, "LAK": 0.61, "HSE06": 0.59}}], "other_atoms_within_4_Å": {"columns": "the atom (and its neighbours), its distance from the defect in Å, C_Q in MHz in the perfect film in r²SCAN, the same here in r²SCAN, LAK and HSE06, and η here in r²SCAN", "rows": ["O 94 (Ga2Zn) 2.40 -5.25 5.76 5.44 5.94 0.89", "Ga 45 (4 O) 2.54 -13.6 -15.0 -15.2 -15.6 0.81", "O 106 (Ga3) 2.60 5.56 4.49 4.07 4.73 0.21", "O 128 (Ga2Zn) 2.62 5.32 5.54 5.22 5.70 0.11", "Zn 62 (4 O) 2.63 -13.0 11.3 11.6 11.5 0.27", "O 83 (Ga2Zn2, was Ga2Zn) 2.64 4.37 3.55 3.32 3.73 0.88", "Ga 46 (4 O) 2.94 12.7 13.3 13.5 13.7 0.96", "O 155 (Ga2Zn) 3.01 5.28 5.27 4.89 5.47 0.43", "Ga 23 (4 O) 3.14 -13.1 11.7 11.7 12.2 0.77", "Ga 21 (4 O) 3.23 9.3 10.7 10.7 11.4 0.59", "O 146 (Ga2Zn) 3.23 -2.49 -2.26 -2.12 -2.41 0.74", "O 84 (Ga2Zn) 3.32 5.46 5.56 5.22 5.71 0.35", "O 163 (Ga2Zn) 3.33 5.88 5.86 5.44 6.06 0.55", "O 143 (Ga2Zn) 3.49 5.31 5.38 5.14 5.51 0.65", "Ga 42 (4 O) 3.52 24.1 -18.6 -18.6 -19.3 0.77", "O 158 (Ga2Zn) 3.55 4.33 4.45 4.21 4.57 0.94", "Ga 30 (5 O) 3.73 -14.7 -15.8 -15.9 -16.3 0.56"]}, "run_times": ["r²SCAN ground state, with core levels and field gradients, in VASP, 2 runs (168 to 169 atoms): 411 to 546 s each on 16 vCPUs (Intel Xeon).", "LAK ground state, with core levels and field gradients, in VASP (169 atoms): 535 s on 16 vCPUs (AMD EPYC).", "HSE06 ground state, with core levels and field gradients, in VASP (169 atoms): 3,265 s on 16 vCPUs (AMD EPYC)."]}